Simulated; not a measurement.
{"formula": "Mn2(TeO3)Br2", "space_group": "P2_1/m", "property": "orbital make-up of the electronic states", "method": {"name": "r²SCAN+U+rVV10 (U = 1.7 eV on Mn), with Löwdin's projections of the states", "program": "our DFT code", "known_error": "In our tests on eleven compounds of Cr to Ni, VASP's U, which acts on other orbitals than our DFT code's, gave the d states 1 to 9 points more of the valence edge, in one made the lowest empty state another band's, and moved the d states' centre up by up to 0.4 eV and the anion's p down by up to 0.6 in the five where those were compared, while another choice of orbitals often changes a share by 10 to 60% of itself."}, "notes": ["Our DFT code projects the states on free atoms' orbitals, made orthogonal by Löwdin's method, and our own script averages over energy, so counts and shares are approximate.", "A shell's centre is the mean energy of the middle 80% of its filled states, over all its element's atoms, and its marks are the means around their 10% and 90% points. Its count includes its share of the bonds, so a formally empty shell has one too.", "What a shell has below the lowest energy that is counted, as in the 2s bands of N, O and F, is left out, so its count can be short.", "Energies are from the valence-band top, and states are counted down to −12 eV, or −17 for Te 5s. A shell may have gaps between its marks, so its centre is a mean and needn't be a level. Weight in a distant band can pull a mark far out, and the centre too.", "The U lowers the filled states of the shell that it acts on and raises the empty ones, so these figures depend on its size.", "The shares of the highest filled and the lowest empty state are means over any states that are degenerate with them. Those within 0.3 eV can differ, since a flatter band nearby can outweigh that state.", "The rest of the states lies in shells that aren't named, such as most elements' outer s, or in no orbital, as between the atoms. Most metals' empty p shells aren't projected on, so their neighbours' counts and shares take in part of that weight.", "These states are calculated without spin–orbit coupling, which would split Br 4p and Te 5p.", "The remaining notes are on the crystal's structure and ground state.", "In our tests on oxides of divalent Mn or Ni, the gap in r²SCAN with a U was mostly too narrow, by up to 1.8 eV.", "r²SCAN+U+rVV10 can choose the wrong magnetic order, or give one to a crystal that really has none."], "structure": {"cell": {"a": 5.418, "b": 6.863, "c": 8.382, "beta": 106.15}, "sites": [["Mn", "2a", 0, 0, 0], ["Mn", "2e", 0.2862, 0.25, 0.7995], ["O", "2e", 0.2646, 0.25, 0.0732], ["O", "4f", 0.2647, 0.546, 0.8555], ["Te", "2e", 0.5969, 0.25, 0.242], ["Br", "2e", 0.1589, 0.25, 0.4773], ["Br", "2e", 0.754, 0.25, 0.7589]], "relaxed_in": "r²SCAN+U+rVV10 (U = 1.7 eV on Mn)", "starting_structure": "a guess, made by putting other elements into another crystal's structure, and relaxing or resizing it with learned potentials"}, "values": {"filled_shells": {"Mn 3d": {"electrons_per_atom": 5.2, "centre_eV": -2.92, "lower_mark_eV": -4.9, "upper_mark_eV": -0.8}, "O 2p": {"electrons_per_atom": 5.1, "centre_eV": -3.75, "lower_mark_eV": -6.7, "upper_mark_eV": -1.4}, "Te 5s": {"electrons_per_atom": 1.4, "centre_eV": -9.01, "lower_mark_eV": -10.8, "upper_mark_eV": -2.0}, "Te 5p": {"electrons_per_atom": 1.9, "centre_eV": -5.01, "lower_mark_eV": -6.6, "upper_mark_eV": -1.7}, "Br 4p": {"electrons_per_atom": 5.6, "centre_eV": -2.22, "lower_mark_eV": -4.5, "upper_mark_eV": -0.5}}, "shares_within_0.3_eV_of_the_valence_band_top_percent": {"Br 4p": 32, "Mn 3d": 31, "O 2p": 28, "Te 5p": 3, "Te 5s": 2, "the rest": 3}, "shares_within_0.3_eV_of_the_conduction_band_bottom_percent": {"Te 5p": 54, "O 2p": 14, "Mn 3d": 9, "Br 4p": 2, "the rest": 21}, "shares_of_the_highest_filled_state_percent": {"Mn 3d": 35, "O 2p": 34, "Br 4p": 26, "Te 5s": 2, "Te 5p": 2, "the rest": 2}, "shares_of_the_lowest_empty_state_percent": {"Te 5p": 57, "O 2p": 11, "Mn 3d": 6, "Br 4p": 3, "the rest": 23}}, "ground_state": {"method": "r²SCAN+U+rVV10", "program": "our DFT code", "energy_above_hull_meV_per_atom": 11, "magnetic_order": "antiferromagnetic"}, "run_times": {"this_property": ["Our DFT code, r²SCAN+U+rVV10 single point with density of states (32 atoms, 36 k-points, 336-point k-mesh for the density of states, spin-polarised): 5.2 min on 16 vCPUs (Intel Xeon)."]}}